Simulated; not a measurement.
{"reaction": "PdCl2(cod) → PdCl2 + cod", "what": "Loss of cod from dichloro(1,5-cyclooctadiene)palladium as a neutral molecule, in the gas", "ligands": {"cod": "1,5-cyclooctadiene"}, "about": "Each species is calculated as one uncharged molecule in vacuum, in its lowest form found, whatever its form in a real solid, liquid or vapour. Molecules are chosen to fill series, and some have never been made.", "series": ["Loss of cod from MCl2(cod) as a neutral molecule, in the gas"], "method": {"program": "The DFT code, in Gaussian basis sets, with all electrons and scalar relativity (X2C).", "structures": "Shapes, conformers and spins were searched with the learned potential OrbMol-v2. The lowest few of each spin were then relaxed in PBE0-D3(BJ), which also gave the harmonic vibrations. That used x2c-TZVPPall on C and H, and the energies' basis on other atoms.", "energies": "Single points on those structures, each with a search for lower electronic states, in x2c-TZVPPall (quadruple zeta from K on) with added diffuse functions, and with no counterpoise correction. Open shells are unrestricted, and so is a singlet where that lowers it. Each species has the spin that is lowest in ωB97M-V, which is the main method. ωB97M(2) is a double hybrid. Its second-order term can fail badly for a partly filled d shell, above all in the first row.", "CCSD(T)": "On restricted Hartree–Fock orbitals, in x2c-TZVPPall, plus MP2's change on going to x2c-QZVPPall with added diffuse functions. Hf to Hg instead have cc-pwCVTZ-PP and cc-pwCVQZ-PP, with core potentials. The valence is correlated, with any shells just under it, and the rest is frozen. It isn't extrapolated to a complete basis.", "thermal_terms": "An ideal gas at 1 bar, of rigid rotors with PBE0-D3(BJ)'s unscaled harmonic vibrations. The entropy of modes under about 100 cm⁻¹ is damped by Grimme's formula. Only one conformer counts, so entropies and free energies of floppy molecules are rough. All the methods share these terms, and the spin–orbit shift.", "charges_and_bond_orders": "Intrinsic charges and spin populations come from the DFT code's own form of intrinsic atomic orbitals, and bond orders are Wiberg–Mayer indices in similar orbitals.", "spin_orbit_coupling": "Its shift is that of self-consistent two-component PBE0, in a triple-zeta basis with spin–orbit core potentials on heavy atoms. A light degenerate radical has its first-order lowering instead, and a free F, Cl or Br atom has its hydride's shift plus that lowering (an atom's from the DFT code's built-in PBE atom)."}, "check_against_measurements": "This reaction counts as unchecked, as the check had too few cases like it. On 25 measured binding enthalpies of neutral ligands (mostly CO on transition metals, and amines and ethers on group 13), ωB97M-V is off by a mean of 13 kJ/mol (12%), and misses the marks that were set beforehand.", "check_of_the_search": "Of 139 random reactions that were searched again, with 2.5 times the effort and other random starts, 0 of 263 species and 2 of 32 saddles came out over 4 kJ/mol lower. The largest fall in a barrier was 41 kJ/mol (13%). The reaction enthalpies moved by a mean of 0.1 kJ/mol (0.04%). That leaves out 1 whose repeat hadn't ended.", "doubts": ["Some of these results are doubtful; see the notes after them."], "products_less_reactants": {"enthalpy_at_298_K_kJ_per_mol": {"ωB97M-V": 263.3, "PBE0-D3(BJ)": 267.1, "r²SCAN-D4": 283.6, "ωB97M(2)": 305.9, "CCSD(T)": 305.0}, "agreement": "The 5 values agree on its sign. They span 43 kJ/mol, or 16% of ωB97M-V's.", "its_parts_kJ_per_mol": {"ωB97M-V electronic energy": 274.8, "spin–orbit shift": -5.5, "PBE0-D3(BJ) zero-point energy": -9.7, "heating to 298 K": 3.6}, "PBE0-D3(BJ)_entropy_at_298_K_J_per_mol_K": 195, "ωB97M-V_Gibbs_energy_at_1_bar_kJ_per_mol": {"298 K": 205, "500 K": 166, "700 K": 128}, "D3(BJ)_dispersion's_part_of_PBE0's_value_kJ_per_mol": 27.3}, "the_broken_bond_in_PBE0-D3(BJ)": {"ligand": "cod", "binds": "by 4 of its 4 possible donor atoms", "distances_Å": {"Pd–C": [2.18, 2.18, 2.2, 2.201]}, "sum_of_those_bonds'_orders": 1.27, "ligand's_intrinsic_charge_e": 0.21, "ligand's_Bader_charge_e": 0.39, "electronic_energy_to_part_the_unrelaxed_fragments_kJ_per_mol": 398, "their_relaxation_afterwards_kJ_per_mol": {"the rest": -77, "the ligand": -42}}, "ceilings_on_the_rate": {"method": "A rough ceiling, as no path was searched: the equilibrium constant, times the rate at which the two products would rejoin if every collision of hard spheres 5 Å across did so, and at most kT/h. A barrier to rejoining, a change of spin or the need to line up makes the real rate lower, perhaps by powers of ten. It's the forward rate alone, in the high-pressure limit, so a small molecule at a reactor's pressure can be far slower, and a surface far faster. The rates aren't checked against measurements, and an error of 10 kJ/mol changes one 8-fold at 300 °C. The methods share their entropies, whose error can be tenfold too, and isn't in the spread.", "200 °C": {"log10_of_the_rate_per_s": {"ωB97M-V": -9.2, "PBE0-D3(BJ)": -9.6, "r²SCAN-D4": -11.5, "ωB97M(2)": -13.9, "CCSD(T)": -13.8}, "spread_across_methods_in_powers_of_ten": 4.7, "in_ωB97M-V": {"set_by": "the products' parting", "ΔH_kJ_per_mol": 263, "log10_of_the_prefactor_of_exp(−ΔH/RT)_per_s": 19.8}}, "300 °C": {"log10_of_the_rate_per_s": {"ωB97M-V": -4.2, "PBE0-D3(BJ)": -4.6, "r²SCAN-D4": -6.1, "ωB97M(2)": -8.1, "CCSD(T)": -8.0}, "spread_across_methods_in_powers_of_ten": 3.9, "in_ωB97M-V": {"set_by": "the products' parting", "ΔH_kJ_per_mol": 262, "log10_of_the_prefactor_of_exp(−ΔH/RT)_per_s": 19.7}}, "400 °C": {"log10_of_the_rate_per_s": {"ωB97M-V": -0.7, "PBE0-D3(BJ)": -1.0, "r²SCAN-D4": -2.3, "ωB97M(2)": -4.0, "CCSD(T)": -3.9}, "spread_across_methods_in_powers_of_ten": 3.3, "in_ωB97M-V": {"set_by": "the products' parting", "ΔH_kJ_per_mol": 262, "log10_of_the_prefactor_of_exp(−ΔH/RT)_per_s": 19.6}}}, "species": [{"species": "PdCl2(cod)", "name": "dichloro(1,5-cyclooctadiene)palladium", "formula": "C8H12Cl2Pd", "spin": "singlet", "spins_tried": ["singlet", "triplet"], "starts_relaxed": {"by the learned potential": 46, "by DFT, until clearly higher": 3}, "in_PBE0-D3(BJ)": {"bonds_to_the_centre": [{"ligand": "Cl", "count": 2, "distances_Å": {"Pd–Cl": 2.277}, "bond_order": 0.53, "relaxed_force_constant_N_per_m": 184, "ligand's_intrinsic_charge_e": -0.5}, {"ligand": "cod", "count": 1, "binds": "by 4 of its 4 possible donor atoms", "distances_Å": {"Pd–C": [2.18, 2.18, 2.2, 2.201]}, "sum_of_those_bonds'_orders": 1.27, "ligand's_intrinsic_charge_e": 0.21}], "angles_degrees": {"Cl–Pd–Cl": [92], "Cl–Pd–cod": [134]}, "centre's_charge_e": {"intrinsic": 0.79, "Bader": 0.63}, "dipole_moment_D": 9.24, "highest_filled_level_eV": -7.2, "orbital_gap_eV": 4.67, "zero_point_energy_kJ_per_mol": 490.0, "entropy_at_298_K_J_per_mol_K": 444, "strongest_harmonic_infrared_bands_[cm⁻¹,km/mol]": [[342, 27], [1466, 20], [3035, 35], [3084, 38], [3120, 21]], "atoms_Å": "Pd 0.000 0.000 0.000; Cl 2.258 -0.040 0.296; Cl -0.021 2.271 -0.164; C -0.899 -2.213 -1.768; C -2.218 -1.472 -1.536; C -2.028 -0.147 -0.840; C -2.116 0.057 0.520; C -2.316 -0.990 1.577; C -1.565 -2.298 1.312; C -0.201 -2.074 0.708; C 0.084 -2.082 -0.641; H -1.083 -3.274 -1.973; H -0.420 -1.814 -2.664; H -2.693 -1.291 -2.501; H -2.915 -2.086 -0.966; H -2.051 0.742 -1.461; H -2.227 1.085 0.848; H -1.970 -0.567 2.522; H -3.388 -1.180 1.707; H -2.146 -2.957 0.666; H -1.442 -2.829 2.256; H 0.650 -2.141 1.378; H 1.129 -2.178 -0.913"}}, {"species": "PdCl2", "name": "palladium dichloride", "formula": "Cl2Pd", "spin": "triplet", "⟨S²⟩_in_ωB97M-V": 2.006, "spins_tried": ["singlet", "triplet"], "electronic_energies_of_other_low_spins_over_this_one_kJ_per_mol": {"broken-symmetry singlet (a mixture of spins, with ⟨S²⟩ = 1.01 in ωB97M-V)": {"ωB97M-V": 18.0, "PBE0-D3(BJ)": 13.6, "r²SCAN-D4": 15.1, "ωB97M(2)": 17.8}}, "starts_relaxed": {"by the learned potential": 18, "by DFT, until clearly higher": 6}, "in_PBE0-D3(BJ)": {"bonds_to_the_centre": [{"ligand": "Cl", "count": 2, "distances_Å": {"Pd–Cl": 2.206}, "bond_order": 0.74, "relaxed_force_constant_N_per_m": 236, "ligand's_intrinsic_charge_e": -0.41}], "angles_degrees": {"Cl–Pd–Cl": [180]}, "centre's_charge_e": {"intrinsic": 0.82, "Bader": 0.81}, "centre's_intrinsic_spin_population": 1.36, "dipole_moment_D": 0.0, "highest_filled_level_eV": -8.18, "orbital_gap_eV": 2.39, "zero_point_energy_kJ_per_mol": 5.6, "entropy_at_298_K_J_per_mol_K": 290, "strongest_harmonic_infrared_bands_[cm⁻¹,km/mol]": [[116, 5], [420, 94]], "atoms_Å": "Pd 0.000 0.000 0.000; Cl 2.064 -0.187 0.758; Cl -2.064 0.187 -0.758"}}, {"species": "cod", "name": "1,5-cyclooctadiene", "formula": "C8H12", "smiles": "C1=C\\CC/C=C\\CC/1", "spin": "singlet"}], "notes_on_the_results": {"doubts": ["ωB97M-V's reaction energy is 42 kJ/mol below CCSD(T)'s 317 (both electronic), so the main value is unsure.", "PdCl2 has a degenerate ground state, whose spin–orbit lowering (about 7 kJ/mol to first order) is treated only roughly, and may be missed in part or wholly. Every method shares that error.", "CCSD(T) is unsure for PdCl2, whose T1 diagnostic is 0.049.", "The DFT code warned of PdCl2 in r²SCAN-D4 (unstable start), so that method's value is less sure."]}, "run_times": ["search over shapes, conformers and spins, with the learned potential OrbMol-v2, 3 runs (3 to 23 atoms): 17 to 257 s each on 4 vCPUs (AMD EPYC).", "PBE0-D3(BJ) relaxations and vibrations, in the DFT code (23 atoms): 502 s on 16 vCPUs (AMD EPYC).", "single points in four functionals, with PBE0's charges and bond orders, in the DFT code (23 atoms): 185 s on 16 vCPUs (AMD EPYC).", "PBE0-D3(BJ) relaxations and vibrations, in the DFT code (3 atoms): 842 s on 4 vCPUs (AMD EPYC).", "single points in four functionals, with PBE0's charges and bond orders, in the DFT code, 2 runs (3 atoms): 160 to 225 s each on 4 vCPUs (AMD EPYC).", "PBE0-D3(BJ) relaxations and vibrations, in the DFT code (20 atoms): 44 s on 8 vCPUs (AMD EPYC).", "single points in four functionals, with PBE0's charges and bond orders, in the DFT code (20 atoms): 51 s on 8 vCPUs (AMD EPYC).", "PBE0 single points without and with spin–orbit coupling, in the DFT code, 2 runs (20 to 23 atoms): 7 to 52 s each on 8 vCPUs (AMD EPYC).", "CCSD(T) in a triple-zeta basis, and MP2 in a quadruple-zeta one, in the DFT code (23 atoms): 40 s on one H200.", "PBE0 single points without and with spin–orbit coupling, in the DFT code (3 atoms): 42 s on 4 vCPUs (AMD EPYC).", "CCSD(T) in a triple-zeta basis, and MP2 in a quadruple-zeta one, in the DFT code (3 atoms): 169 s on 8 vCPUs (AMD EPYC).", "CCSD(T) in a triple-zeta basis, and MP2 in a quadruple-zeta one, in the DFT code (20 atoms): 336 s on 16 vCPUs (AMD EPYC).", "PBE0-D3(BJ) single points of the two unrelaxed fragments, in the DFT code (3 atoms): 19 s on 8 vCPUs (AMD EPYC)."]}